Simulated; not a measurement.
{"formula": "SrMgF4", "space_group": "Cmcm", "property": "surface energy and band edges", "of": {"face": "(1 0 0)", "termination": "SrMgF4, with SrMgF4 at 2.02 Å beneath it as cut"}, "method": {"name": "r²SCAN on a slab, with HSE06 for the band edges that are marked so", "program": "dft", "known_error": "In our tests on ten faces, ionisation energies were on average 0.4 eV off in HSE06 and 0.8 in r²SCAN, and up to 1.1 and 1.7 too low (MgO), and seven faces' affinities 0.3 and 0.4 eV off on average, and up to 0.9 and 1.2; the surface energy is untested."}, "notes": ["The band edges are the crystal's own, and leave out the face's states in the gap.", "The cut breaks 10.0 Sr–F (2.47 Å) and 5.0 Mg–F (2.02 Å) bonds per nm², for the two new faces together.", "The slab is bare and stoichiometric. A learned potential (PET-OMat) chose its cut and starting positions, from which r²SCAN relaxed it, with its middle held. A reconstruction may have been missed.", "The remaining notes are on the crystal's structure and ground state.", "A real form can lie above another if it is made at high pressure or temperature. DFT can also misrank two forms, as r²SCAN puts rutile above anatase, and hcp Co above bcc.", "The gap of a halide in r²SCAN is typically 25 to 35% too narrow, by our tests."], "caution": "Some of these results are doubtful; see the notes after them.", "structure": {"cell": {"a": 4.031, "b": 14.581, "c": 5.511}, "sites": [["Sr", "4c", 0, 0.3358, 0.25], ["Mg", "4c", 0, 0.0904, 0.25], ["F", "4a", 0, 0, 0], ["F", "4c", 0, 0.6, 0.25], ["F", "8f", 0, 0.1873, 0.0014]], "relaxed_in": "r²SCAN", "starting_structure": "a calculated one from the Materials Project", "slab": {"atoms": 108, "thickness_A": 18.1, "surface_cell": {"a": 5.51, "b": 14.58, "gamma": 90.0}}}, "values": {"surface_energy_J_per_m2": null, "ionisation_energy_eV": 7.55, "electron_affinity_eV": 0.19, "ionisation_energy_hse06_eV": 8.62, "electron_affinity_hse06_eV": -0.07, "gap_at_face_eV": 6.44, "filled_surface_states_above_valence_top_eV": 0.41, "empty_surface_states_below_conduction_bottom_eV": 0.51, "tensile_surface_stress_averaged_over_directions_N_per_m": 0.8, "outer_atoms_move_out_from_slab_middle_A": {"Mg": -0.15, "F": {"least": -0.08, "greatest": 0.09}, "Sr": -0.11}}, "ground_state": {"method": "r²SCAN", "program": "dft", "energy_above_hull_meV_per_atom": 54, "magnetic_order": "none"}, "notes_on_the_results": {"notes": ["Relaxed in a learned potential, the crystal would itself distort in this face's cell. That may have lowered the surface energy by up to 0.16 J/m², so it isn't given as a value. The slab's free planes may have distorted too, so its other values are less sure.", "The lowest of the face's empty states lies only 0.70 eV under the vacuum level, and so may reach well outside the face.", "The gap is wider than any in our tests, so the band edges may be off by more than in those.", "The remaining notes are on the crystal's structure and ground state.", "Another structure of this formula, a measured one (COD 2012071) in space group P2_1, lies 38 meV per atom below the crystal."]}, "run_times": {"this_property": ["The learned potential PET-OMat, first guess at the structure, which DFT may not use (12 atoms): 7 s on 4 vCPUs (AMD EPYC).", "The learned potential PET-OMat, screening and relaxations of candidate slabs, 3 runs (at most 128 atoms): from 79 s (1 face) to 11 min (15 faces) on 16 vCPUs, summing to 15 min.", "r²SCAN relaxation in a fixed cell, 6 runs (cell with vacuum): from 11 s (24 atoms, 12 k-points, 6 steps) to 57 s (108 atoms, 6 k-points, 5 steps) on 16 vCPUs, summing to 2.9 min.", "r²SCAN single point, 7 runs: from 8 s (12 atoms, 96 k-points) to 54 s (72 atoms, 3 k-points, cell with vacuum) on 4 vCPUs (Intel Xeon), summing to 2.7 min.", "r²SCAN single point, 5 runs (cell with vacuum): from 14 s (48 atoms, 4 k-points) to 59 s (72 atoms, 8 k-points) on 16 vCPUs, summing to 2.6 min.", "r²SCAN single point with band energies, 3 runs (cell with vacuum): from 39 s (36 atoms, 20 k-points, bands at 33 k-points) to 2.1 min (108 atoms, 8 k-points, bands at 18 k-points) on 16 vCPUs (Intel Xeon), summing to 4.1 min.", "r²SCAN single point with band energies, 2 runs (12 atoms, bands at 1 k-point): 6 s (36 k-points) and 7 s (48 k-points) on 4 vCPUs (Intel Xeon).", "HSE06 single point with band energies (12 atoms, 36 k-points, bands at 1 k-point): 9 s on 16 vCPUs (Intel Xeon).", "HSE06 single point, 3 runs (cell with vacuum): from 20 s (24 atoms, 9 k-points) to 69 s (48 atoms, 4 k-points) on 16 vCPUs (Intel Xeon), summing to 2.5 min.", "Together these used 7.5 vCPU-hours.", "These runs were for 3 cuts of its faces together."]}}